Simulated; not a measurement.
{"formula": "Ba2NiAuN", "space_group": "P4/mmm", "property": "optical response and colour of a metal", "method": {"name": "r²SCAN", "program": "dft", "known_error": "In our tests on 21 metals, its reflectance near 633 nm missed the measured one by 4 percentage points in the median, but by 19 to 28 in copper, TiN and AuAl₂, and in an earlier test by 38 in VN."}, "notes": ["The spectrum is that of independent particles, without local fields or spin–orbit coupling. The free electrons' damping isn't calculated, but taken as 0.1 eV. The transitions between bands are smeared by 0.1 eV, and their lifetimes, which would smooth peaks and dips, are left out.", "A reflectance is a flat surface's at normal incidence, and the colour is that of its mirror reflection in daylight. They and ε are means over polarisations. The film is free-standing and has that mean ε, and the sunlight is AM1.5G. The sphere is far smaller than the wavelength, and a value for a range is a mean over photon energy.", "r²SCAN puts the filled d bands of Au too high, so any transitions from them begin too low, in a true metal by some tenths of an eV.", "The lowest plasmon is taken as the first energy at which ε₁ rises through zero with an ε₂ under 2, or under 5 if that zero is sharp. The strongest peak of energy loss can lie far higher."], "values": {"unscreened_plasma_energy_of_free_electrons_eV": 3.66, "least_unscreened_plasma_energy_over_polarisations_eV": 3.2, "polarisation_of_plasmon_and_onset": "along c", "lowest_plasmon_eV": 2.74, "interband_onset_eV": null, "width_of_clear_window_above_plasmon_eV": 0.0, "reflectance_percent": {"450 nm": 27, "550 nm": 42, "633 nm": 43, "650 nm": 44}, "permittivity_at_633_nm": {"ε1": -1.6, "ε2": 6.0}, "interband_ε2": {"0.5 eV": 30, "0.75 eV": 22, "1 eV": 18, "1.25 eV": 12, "1.5 eV": 8.8, "2 eV": 5.6, "3 eV": 5.5, "5 eV": 6.0}, "plasmonic_quality_−ε1/ε2_at_633_nm": 0.27, "colour_CIELAB": {"L*": 70, "a*": -4, "b*": 16, "C*": 16}, "sunlight_absorbed_by_an_opaque_piece_percent": 52, "daylight_through_a_10_nm_film_percent": 58, "width_of_hyperbolic_range_eV": 0.0, "absorption_of_a_small_sphere_in_water_um2_per_um3": {"400 to 700 nm": 28, "700 to 1350 nm": 12}, "mean_interband_ε2_from_800_to_2500_nm": 17}, "structure": {"cell": {"a": 5.756, "c": 3.569}, "sites": [["Ba", "2e", 0, 0.5, 0.5], ["Ni", "1a", 0, 0, 0], ["Au", "1c", 0.5, 0.5, 0], ["N", "1b", 0, 0, 0.5]], "relaxed_in": "r²SCAN", "starting_structure": "a calculated one from the Alexandria database"}, "ground_state": {"method": "r²SCAN", "program": "dft", "energy_above_hull_meV_per_atom": 32, "magnetic_order": "none"}, "notes_on_the_results": {"notes": ["The free electrons' plasma energy is 3.66 eV (3.2 across c and 4.4 along c). The plasmon is given for light polarised along c, where the crystal conducts best. With the transitions between bands, the lowest plasmon lies at 2.74 eV, where that polarisation's ε₁ rises through zero and ε₂, with the free electrons' part, is 2.6. With such a loss a zero counts only if its width is under a fifth of its energy, and this one's width is 0.44 eV. By axis, the lowest plasmons are: none under 8 eV (a zero at 1.39 eV is too damped) across c and 2.74 eV along c.", "Up to 8 eV, the mean ε₂ of the transitions between bands has a local peak of 6.5 at 4.5 eV. For light polarised along c, the ε₂ of the transitions between bands is already over 1 at 0.3 eV, the lowest energy that is looked at, so no onset is given. It is over 1 at the plasmon, so no clear window, in which it would stay under 1, opens there.", "At 633 nm, by axis, ε is 2.5 + 6.0i across c and −9.8 + 6.1i along c. Depending on the polarisation, it reflects 28% across c and 74% along c, a contrast of 46 points.", "Between 0.5 and 5 eV, a small sphere of it in water absorbs with its most prominent peak at 2.48 eV, where its cross-section for each volume is 44 μm² per μm³ and ε is −2.9 + 2.8i for the polarisation that absorbs most. By 5 eV that cross-section has risen further, to 61. The sphere's plasmon needs ε₁ near −3.5 and a small ε₂.", "From 1.40 eV to 2.73 eV, ε₁ is negative for one polarisation and positive for another, and that is the widest of several such stretches. But to count as hyperbolic it has to be larger in size than ε₂ in both, and no such range is 0.05 eV wide. Within that stretch it comes nearest at 2.16 eV, where ε is 3.7 + 6.0i across c and −6.9 + 4.0i along c."]}, "run_times": {"this_property": ["r²SCAN single point with independent-particle optics (5 atoms, 504 k-points, 252-point k-mesh for the optics, 82 bands, k·p interpolation between the k-points): 72 s on 4 vCPUs (Intel Xeon)."]}}